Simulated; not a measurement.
{"series": "CH3CNHC* → CH3CNC* + H*, on the clean faces of conductors", "what_changes": "the face", "about": "These values are gathered from the members' own records, and the series may have further members that aren't given here. A pair of members is compared in the methods that have both. The methods disagree on it if two put it in opposite orders, each by more than any stated margin, and it's otherwise too close to tell if one is within that margin. Signs are counted likewise. A percentage is null where the mean size is within the margin. Agreement between methods doesn't show that they're right.", "quantities": [{"quantity": "the reaction's energy, in eV", "methods_and_checks": ["Plane-wave PAW DFT. rev-vdW-DF2 made the structures and vibrations, from starts that learned potentials proposed, and r²SCAN+rVV10, optB88-vdW and RPBE are single points on those structures. optB88-vdW is close kin to rev-vdW-DF2, so their agreement shows little, and RPBE has no dispersion, so it binds large fragments too weakly. A star marks what is adsorbed. Each fragment is alone in its cell on a clean face, where a film that grows is crowded and rough. Energies are electronic, with no zero-point energy unless they say so. Against 9 binding energies of H, O and small molecules on Ru, Rh and Ir, derived from measurements, the mean absolute error was 0.33 eV (29% of the mean size) in rev-vdW-DF2, 0.49 (43%) in r²SCAN+rVV10, 0.33 (29%) in optB88-vdW and 0.29 (25%) in RPBE. In rev-vdW-DF2, all of them were too strong. RPBE's error is mostly that of NH₃ and two alkanes, which it binds too weakly or not at all. In rev-vdW-DF2, 7 differences between them of over 0.2 eV (0.61 on average) were 25% off, and 100% had the right sign. So rev-vdW-DF2 missed our pass mark (0.2 eV and 25%, with differences under 50% off and 85% right in sign). Trends between faces are barely tested. No measured case had a halogen, a precursor or a large ligand, or was on Mo or a compound."], "members": [{"member": "Rh(111)", "rev-vdW-DF2": 0.09, "r²SCAN+rVV10": 0.01, "optB88-vdW": 0.11, "RPBE": 0.12}, {"member": "Ru(0001)", "rev-vdW-DF2": -0.15, "r²SCAN+rVV10": -0.22, "optB88-vdW": -0.12, "RPBE": -0.11}, {"member": "Ru(10-15)", "rev-vdW-DF2": -0.03, "r²SCAN+rVV10": -0.1, "optB88-vdW": -0.05, "RPBE": -0.07}], "agreement": {"margin": 0.05, "all methods but RPBE": {"on_each_member's_sign": {"agree": 1, "disagree": 0, "too_close_to_tell": 2}, "on_each_pair's_order": {"agree": 3, "disagree": 0}}, "all methods": {"on_each_member's_sign": {"agree": 1, "disagree": 0, "too_close_to_tell": 2}, "on_each_pair's_order": {"agree": 2, "disagree": 0, "too_close_to_tell": 1}}, "r²SCAN+rVV10 against rev-vdW-DF2": {"on_each_member's_sign": {"agree": 1, "disagree": 0, "too_close_to_tell": 2}, "on_each_pair's_order": {"agree": 3, "disagree": 0}, "mean_difference": -0.0733, "mean_absolute_difference_as_percent_of_the_mean_size": 81.5, "mean_absolute_difference_in_changes_between_members_as_percent_of_their_mean_size": 4.2}, "optB88-vdW against rev-vdW-DF2": {"on_each_member's_sign": {"agree": 2, "disagree": 0, "too_close_to_tell": 1}, "on_each_pair's_order": {"agree": 3, "disagree": 0}, "mean_difference": 0.01, "mean_absolute_difference_as_percent_of_the_mean_size": 25.9, "mean_absolute_difference_in_changes_between_members_as_percent_of_their_mean_size": 20.8}, "RPBE against rev-vdW-DF2": {"on_each_member's_sign": {"agree": 2, "disagree": 0, "too_close_to_tell": 1}, "on_each_pair's_order": {"agree": 2, "disagree": 0, "too_close_to_tell": 1}, "mean_difference": 0.01, "mean_absolute_difference_as_percent_of_the_mean_size": 40.7, "mean_absolute_difference_in_changes_between_members_as_percent_of_their_mean_size": 33.3}}}, {"quantity": "the barrier, as the rise from the reactants to the highest of them, the top and the products, in eV", "methods_and_checks": ["Plane-wave PAW DFT. rev-vdW-DF2 made the structures and vibrations, from starts that learned potentials proposed, and r²SCAN+rVV10, optB88-vdW and RPBE are single points on those structures. optB88-vdW is close kin to rev-vdW-DF2, so their agreement shows little, and RPBE has no dispersion, so it binds large fragments too weakly. A star marks what is adsorbed. Each fragment is alone in its cell on a clean face, where a film that grows is crowded and rough. Energies are electronic, with no zero-point energy unless they say so. Against 15 barriers of small molecules on Ru, Rh, Ir and NiAl, derived from measurements (three are those of functionals that match molecular beams, one of them RPBE), the mean absolute error was 0.41 eV (46% of the mean size) in rev-vdW-DF2, 0.50 (55%) in r²SCAN+rVV10, 0.35 (39%) in optB88-vdW and 0.16 (18%) in RPBE. On average rev-vdW-DF2 put the 7 from the gas 0.56 eV (77%) too low, the 5 splittings on the surface 0.29 eV (31%) too low and the 3 recombinations 0.28 eV (22%) too high. In rev-vdW-DF2, 29 differences between them of over 0.2 eV (0.87 on average) were 58% off, and 86% had the right sign. So rev-vdW-DF2 missed our pass mark (0.2 eV and 25%, with differences under 50% off and 85% right in sign). RPBE met it. Trends between faces are barely tested. No measured case had a halogen, a precursor or a large ligand, or was on Mo or a silicide."], "members": [{"member": "Rh(111)", "rev-vdW-DF2": 1.31, "r²SCAN+rVV10": 1.3, "optB88-vdW": 1.42, "RPBE": 1.52}, {"member": "Ru(0001)", "rev-vdW-DF2": 1.16, "r²SCAN+rVV10": 1.26, "optB88-vdW": 1.19, "RPBE": 1.13}, {"member": "Ru(10-15)", "rev-vdW-DF2": 1.24, "r²SCAN+rVV10": 1.28, "optB88-vdW": 1.28, "RPBE": 1.27}], "agreement": {"margin": 0.05, "all methods but RPBE": {"on_each_member's_sign": {"agree": 3, "disagree": 0}, "on_each_pair's_order": {"agree": 0, "disagree": 0, "too_close_to_tell": 3}}, "all methods": {"on_each_member's_sign": {"agree": 3, "disagree": 0}, "on_each_pair's_order": {"agree": 0, "disagree": 0, "too_close_to_tell": 3}}, "r²SCAN+rVV10 against rev-vdW-DF2": {"on_each_member's_sign": {"agree": 3, "disagree": 0}, "on_each_pair's_order": {"agree": 0, "disagree": 0, "too_close_to_tell": 3}, "mean_difference": 0.0433, "mean_absolute_difference_as_percent_of_the_mean_size": 4.0, "mean_absolute_difference_in_changes_between_members_as_percent_of_their_mean_size": 73.3}, "optB88-vdW against rev-vdW-DF2": {"on_each_member's_sign": {"agree": 3, "disagree": 0}, "on_each_pair's_order": {"agree": 3, "disagree": 0}, "mean_difference": 0.06, "mean_absolute_difference_as_percent_of_the_mean_size": 4.9, "mean_absolute_difference_in_changes_between_members_as_percent_of_their_mean_size": 53.3}, "RPBE against rev-vdW-DF2": {"on_each_member's_sign": {"agree": 3, "disagree": 0}, "on_each_pair's_order": {"agree": 3, "disagree": 0}, "mean_difference": 0.07, "mean_absolute_difference_as_percent_of_the_mean_size": 7.3, "mean_absolute_difference_in_changes_between_members_as_percent_of_their_mean_size": 160.0}}}]}